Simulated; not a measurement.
{"formula": "Rh2MnIn", "space_group": "Fm-3m", "property": "optical response and colour of a metal", "method": {"name": "r²SCAN", "program": "dft", "known_error": "In our tests on 21 metals, its reflectance near 633 nm missed the measured one by 4 percentage points in the median, but by 19 to 28 in copper, TiN and AuAl₂, and in an earlier test by 38 in VN."}, "notes": ["The spectrum is that of independent particles, without local fields or spin–orbit coupling. The free electrons' damping isn't calculated, but taken as 0.1 eV. The transitions between bands are smeared by 0.1 eV, and their lifetimes, which would smooth peaks and dips, are left out.", "A reflectance is a flat surface's at normal incidence, and the colour is that of its mirror reflection in daylight. They and ε are means over polarisations. The film is free-standing and has that mean ε, and the sunlight is AM1.5G. The sphere is far smaller than the wavelength, and a value for a range is a mean over photon energy.", "These are the figures of the magnetic order that is given, and can change much with that order. The plasma energy and colour can be far off if the moments are false. Its magnetic order, with its orbitals, has less symmetry than the structure, and so adds to any difference between polarisations. Domains, or warmth, would average that part out.", "The lowest plasmon is taken as the first energy at which ε₁ rises through zero with an ε₂ under 2, or under 5 if that zero is sharp. The strongest peak of energy loss can lie far higher. Over 8 eV ε₁ often grazes zero, so the plasmon can be many eV wide, and another zero could have counted. Its energy hasn't been tested against measurement.", "The remaining notes are on the crystal's structure and ground state.", "r²SCAN can give a metal moments that are too large, or that the real one lacks, and can choose the wrong order."], "caution": "The crystal's structure or ground state is in some doubt; see the notes after the results.", "values": {"unscreened_plasma_energy_of_free_electrons_eV": 3.64, "polarisation_of_plasmon_and_onset": "in the direction in which the crystal conducts best", "lowest_plasmon_eV": 13.03, "interband_onset_eV": null, "reflectance_percent": {"450 nm": 49, "550 nm": 52, "633 nm": 53, "650 nm": 53}, "permittivity_at_633_nm": {"ε1": 0.17, "ε2": 19}, "interband_ε2": {"0.5 eV": 54, "0.75 eV": 41, "1 eV": 33, "1.25 eV": 33, "1.5 eV": 27, "2 eV": 18, "3 eV": 13, "5 eV": 7.6}, "colour_CIELAB": {"L*": 77, "a*": 0, "b*": 2, "C*": 2}, "sunlight_absorbed_by_an_opaque_piece_percent": 43, "daylight_through_a_10_nm_film_percent": 25, "width_of_hyperbolic_range_eV": null, "absorption_of_a_small_sphere_in_water_um2_per_um3": {"400 to 700 nm": 16, "700 to 1350 nm": 5.2}, "mean_interband_ε2_from_800_to_2500_nm": 36}, "structure": {"cell": {"a": 6.252}, "sites": [["Rh", "8c", 0.25, 0.25, 0.25], ["Mn", "4a", 0, 0, 0], ["In", "4b", 0.5, 0.5, 0.5]], "relaxed_in": "r²SCAN", "starting_structure": "a calculated one from the Open Quantum Materials Database"}, "ground_state": {"method": "r²SCAN", "program": "dft", "energy_above_hull_meV_per_atom": 0, "magnetic_order": "antiferromagnetic"}, "notes_on_the_results": {"notes": ["The free electrons' plasma energy is 3.64 eV (4.2 at 44° from c, 4.2 at 35° from b and 2.2 at 55° from c). The plasmon is given for light polarised in the direction in which the crystal conducts best. That polarisation's ε₁ first rises through zero at 1.00 eV, but with an ε₂ of 30 that is too damped to count as a plasmon. The lowest zero that is sharp, or has little loss, is the plasmon at 13.03 eV.", "For light polarised in the direction in which the crystal conducts best, the ε₂ of the transitions between bands is already over 1 at 0.3 eV, the lowest energy that is looked at, so no onset is given. A clear window, in which it stays under 1 just above the plasmon, is looked for only where the plasmon lies under 5 eV.", "At 633 nm, by axis, ε is −0.84 + 18i at 45° from c, −0.84 + 18i at 35° from a and 2.2 + 20i at 55° from a.", "The absorption of a small sphere of it in water has no strong, clear peak between 0.5 and 5 eV, but rises to 70 μm² per μm³ by 5 eV. The sphere's plasmon needs ε₁ near −3.5 and a small ε₂.", "From 0.3 eV, the lowest energy that is looked at, to 0.99 eV, ε₁ is negative for one polarisation and positive for another, and that is the widest of several such stretches. But to count as hyperbolic it has to be larger in size than ε₂ in both, and no such range is 0.05 eV wide. Within that stretch it comes nearest at 0.52 eV, where ε is −42 + 63i at 38° from c and 34 + 61i at 55° from c.", "The order of its spins splits polarisations that the structure makes alike, so its contrast between polarisations and any hyperbolic range may owe something to that order, and aren't given as values.", "The remaining notes are on the crystal's structure and ground state.", "In its magnetic order, a distortion shifts atoms by up to 0.02 Å, which is averaged out in the structure that is given."]}, "run_times": {"this_property": ["r²SCAN single point with independent-particle optics (16 atoms, 1,024 k-points, 260 bands, k·p interpolation between the k-points, spin-polarised): 4.7 min on 16 vCPUs (AMD EPYC)."]}}